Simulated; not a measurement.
{"formula": "Y4ScAs5", "space_group": "I4/m", "property": "relaxed structure and formation energy", "method": {"name": "r²SCAN", "program": "dft", "known_error": "On compounds other than oxides and halides in our tests, it missed measured formation enthalpies by 0.06 eV per atom and volumes by 1.6% on average. Its competing phases and elements may have used any of our builds. Put on one zero, their energies agreed within 0.13 meV per atom in nine of ten, but about one magnetic run in fifty ended in another state."}, "notes": ["A learned potential took the relaxation's first steps, and DFT finished it. No distortion of lower symmetry was looked for, except any that an order of spins or orbitals brings, so the crystal may be unstable against one.", "The hull is built from a list of measured and predicted phases of these elements, in the same method. Most of those were relaxed by a learned potential and then loosely by DFT, which in a few left the potential's cell as it was.", "In our tests the cohesive energies of 22 transition metals missed by 0.4 eV per atom on average, and a compound carries its elements' errors in proportion.", "The states at the Fermi level are averaged over about 0.1 eV.", "A label such as As1 counts that element's sites, in the structure's order.", "Our list of phases has no other structure of this formula, so none was compared."], "structure": {"cell": {"a": 9.101, "c": 5.772}, "sites": [["Y", "8h", 0.2003, 0.402, 0], ["Sc", "2a", 0, 0, 0], ["As", "2b", 0, 0, 0.5], ["As", "8h", 0.0975, 0.7075, 0]], "relaxed_in": "r²SCAN", "before_relaxation": {"source": "a calculated one from the Alexandria database", "space_group": "I4/m", "cell": {"a": 9.117, "c": 5.78}, "sites": [["Y", "8h", 0.2001, 0.4024, 0], ["Sc", "2a", 0, 0, 0], ["As", "2b", 0, 0, 0.5], ["As", "8h", 0.0976, 0.7077, 0]]}}, "values": {"formation_energy_eV_per_atom": -1.752, "energy_above_hull_meV_per_atom": 20, "cohesive_energy_eV_per_atom": 5.24, "band_gap_eV": 0.0, "states_at_fermi_level_per_eV_per_atom": 0.08, "unenhanced_sommerfeld_coefficient_mJ_per_K2_per_mol_of_atoms": 0.19, "density_g_per_cm3": 5.39, "volume_Å3_per_atom": 23.9, "magnetic_order": "none", "dimensions_of_bonding": 3, "is_polar": false, "nearest_neighbours_Å": {"Sc–As": 2.81, "Y–As": 2.87}, "neighbours": {"Y": "6 As at 2.87 to 2.93 Å [YAs₆ octahedron]", "Sc": "6 As (4 at 2.81 and 2 at 2.89 Å) [ScAs₆ octahedron]", "As1": "4 Y at 2.87 Å and 2 Sc at 2.89 Å", "As2": "1 Sc at 2.81 Å and 5 Y (3 at 2.89, 1 at 2.90 and 1 at 2.93 Å)"}, "lowest_mixture_of_other_formulas": [{"formula": "YAs", "space_group": "Fm-3m", "share_of_atoms": 0.8, "formation_energy_eV_per_atom": -1.816, "structure_is_from": "the Materials Project"}, {"formula": "ScAs", "space_group": "Fm-3m", "share_of_atoms": 0.2, "formation_energy_eV_per_atom": -1.593, "structure_is_from": "the Materials Project"}], "energy_above_that_mixture_meV_per_atom": 20}, "notes_on_the_results": {"notes": ["Through its 6 As, Y shares edges with 9 Y and 3 Sc, and corners with 5 Y (Y–As–Y 177 to 180°) and 1 Sc. Through its 6 As, Sc shares edges with 12 Y, and corners with 4 Y and 2 Sc (Sc–As–Sc 180°).", "The formation energy is relative to hcp Y (ferromagnetic in r²SCAN, unlike the real metal; the moments lower that metal by about 40 meV per Y atom), hcp Sc (ferromagnetic in r²SCAN, unlike the real metal; the moments lower that metal by about 40 meV per Sc atom) and black As (not its usual form).", "No lower state came from starting with parallel spins.", "It has no gap, as the valence and conduction bands overlap, by at least 0.65 eV."]}, "run_times": {"relaxation_and_ground_state": ["The learned potential PET-MAD, first guess at the structure, which DFT may not use (10 atoms): 9 s on 4 vCPUs (AMD EPYC).", "r²SCAN single point, 5 runs (10 atoms): from 7 s (160 k-points, light settings) to 14 s (360 k-points) on 4 vCPUs (Intel Xeon), summing to 55 s.", "r²SCAN relaxation (10 atoms, 160 k-points, 4 steps): 11 s on 16 vCPUs (Intel Xeon).", "r²SCAN single point with band energies, 2 runs (10 atoms, 180 k-points): 13 s (bands at 125 k-points) and 20 s (bands at 415 k-points) on 16 vCPUs (Intel Xeon).", "r²SCAN single point with band energies (10 atoms, 180 k-points, bands at 11 k-points): 10 s on 4 vCPUs (Intel Xeon).", "Together these used 17 vCPU-minutes."]}}